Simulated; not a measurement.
{"formula": "HfRh4Zn2Sn", "space_group": "P4/mmm", "property": "Mössbauer parameters", "of": {"nucleus": "119Sn"}, "method": {"name": "r²SCAN", "program": "dft", "known_error": "In our tests its isomer shifts missed 27 measured ones by 0.12 mm/s on average, and its splittings were typically a quarter off, and too large for tin(II)."}, "notes": ["The parameters are for atoms at rest. Velocities are for the γ ray of 23.87 keV. The splitting has the sign of eQVzz, for the excited level's tabulated quadrupole moment Q of −132 mb (Stone, IAEA, INDC(NDS)-0833, 2021).", "The isomer shift is against CaSnO₃ or SnO₂, from the density at the nucleus by a straight line that is fitted to the measured shifts of 27 sites. How well it ranks similar crystals hasn't been tested.", "Spin–orbit coupling is left out, which can move the gradients at and beside Hf and Sn. In our tests it moved some heavy elements' by next to nothing, and Bi's in Bi₂Se₃ by over half."], "values": {"sites": {"Sn": {"isomer_shift_mm_per_s": 1.26, "quadrupole_splitting_mm_per_s": 0.18, "Vzz_1e21_V_per_m2": -2.22, "asymmetry": 0, "Vzz_axis": "along c"}}}, "structure": {"cell": {"a": 4.303, "c": 6.478}, "sites": [["Hf", "1a", 0, 0, 0], ["Rh", "4i", 0, 0.5, 0.2532], ["Zn", "1b", 0, 0, 0.5], ["Zn", "1c", 0.5, 0.5, 0], ["Sn", "1d", 0.5, 0.5, 0.5]], "relaxed_in": "r²SCAN", "starting_structure": "a calculated one from the Open Quantum Materials Database"}, "ground_state": {"method": "r²SCAN", "program": "dft", "energy_above_hull_meV_per_atom": 0, "magnetic_order": "none"}, "notes_on_the_results": {"notes": ["By Löwdin's projections, Sn's valence shell holds 1.32 s and 3.02 p electrons, of which the p orbital along the axis of Vzz holds 1.00 electrons, and the two across it 1.01 each on average. These counts move charge from anions to cations, so they compare only between sites with like neighbours, and to about 0.03 electron. In our tests an imbalance of under 0.2 electron followed the gradient poorly. In a few test crystals an s electron was worth about +3.6 mm/s of shift, and a p electron −0.4."]}, "run_times": {"this_property": ["r²SCAN single point with electric field gradients (8 atoms, 3,388 k-points): 18 s on 16 vCPUs (AMD EPYC).", "r²SCAN single point with electric field gradients (8 atoms, 1,536 k-points): 33 s on 4 vCPUs (AMD EPYC).", "r²SCAN single point (8 atoms, 720 k-points): 22 s on 4 vCPUs (AMD EPYC).", "Together these used 8.5 vCPU-minutes."]}}